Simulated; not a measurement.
{"formula": "TaFeRhPt", "space_group": "Pmmm", "property": "optical response and colour of a metal", "method": {"name": "r²SCAN", "program": "dft", "known_error": "In our tests on 21 metals, its reflectance near 633 nm missed the measured one by 4 percentage points in the median, but by 19 to 28 in copper, TiN and AuAl₂, and in an earlier test by 38 in VN."}, "notes": ["The spectrum is that of independent particles, without local fields or spin–orbit coupling. The free electrons' damping isn't calculated, but taken as 0.1 eV. The transitions between bands are smeared by 0.1 eV, and their lifetimes, which would smooth peaks and dips, are left out.", "A reflectance is a flat surface's at normal incidence, and the colour is that of its mirror reflection in daylight. They and ε are means over polarisations. The film is free-standing and has that mean ε, and the sunlight is AM1.5G. The sphere is far smaller than the wavelength, and a value for a range is a mean over photon energy. The dip is the lowest clear local minimum from 390 to 750 nm, and its place is only rough.", "These are the figures of the magnetic order that is given, and can change much with that order. The plasma energy and colour can be far off if the moments are false.", "The lowest plasmon is taken as the first energy at which ε₁ rises through zero with an ε₂ under 2, or under 5 if that zero is sharp.", "The remaining notes are on the crystal's structure and ground state.", "r²SCAN puts the magnetic metals Cr, Fe and Co too low in energy beside many of their compounds, so one that has been made can seem unstable, most of all where that element is among its competing phases.", "r²SCAN can give a metal moments that are too large, or that the real one lacks, and can choose the wrong order."], "values": {"unscreened_plasma_energy_of_free_electrons_eV": 4.19, "polarisation_of_plasmon_and_onset": "none, as they are those of the mean ε", "lowest_plasmon_eV": null, "interband_onset_eV": null, "reflectance_percent": {"450 nm": 62, "550 nm": 62, "633 nm": 60, "650 nm": 60}, "permittivity_at_633_nm": {"ε1": 21, "ε2": 40}, "dip_in_reflectance": {"wavelength_nm": 390, "reflectance_percent": 57}, "interband_ε2": {"0.5 eV": 16, "0.75 eV": 20, "1 eV": 17, "1.25 eV": 22, "1.5 eV": 27, "2 eV": 41, "3 eV": 24, "5 eV": 9.5}, "colour_CIELAB": {"L*": 83, "a*": -1, "b*": 0, "C*": 1}, "sunlight_absorbed_by_an_opaque_piece_percent": 43, "daylight_through_a_10_nm_film_percent": 10, "width_of_hyperbolic_range_eV": 0.0, "absorption_of_a_small_sphere_in_water_um2_per_um3": {"400 to 700 nm": 7.5, "700 to 1350 nm": 2.5}, "mean_interband_ε2_from_800_to_2500_nm": 20}, "structure": {"cell": {"a": 3.817, "b": 3.831, "c": 3.943}, "sites": [["Ta", "1a", 0, 0, 0], ["Fe", "1d", 0.5, 0, 0.5], ["Rh", "1f", 0.5, 0.5, 0], ["Pt", "1g", 0, 0.5, 0.5]], "relaxed_in": "r²SCAN", "starting_structure": "a calculated one from the Alexandria database"}, "ground_state": {"method": "r²SCAN", "program": "dft", "energy_above_hull_meV_per_atom": 16, "magnetic_order": "ferromagnetic"}, "notes_on_the_results": {"notes": ["The free electrons' plasma energy is 4.19 eV (4.1 along a, 4.2 along b and 4.2 along c). The mean ε₁ first rises through zero at 0.67 eV, but with an ε₂ of 24 that is too damped to count as a plasmon. The mean ε has no plasmon up to 24 eV.", "Up to 8 eV, the mean ε₂ of the transitions between bands has a local peak of 41 at 2.1 eV. It is already over 1 at 0.3 eV, the lowest energy that is looked at, so no onset is given.", "At 633 nm, depending on the polarisation, it reflects 61% along a, 58% along b and 63% along c, a contrast of 5 points.", "The absorption of a small sphere of it in water has no strong, clear peak between 0.5 and 5 eV, but rises to 50 μm² per μm³ by 5 eV. The sphere's plasmon needs ε₁ near −3.5 and a small ε₂.", "From 2.99 eV to 3.76 eV, ε₁ is negative for one polarisation and positive for another, and that is the widest of several such stretches. But to count as hyperbolic it has to be larger in size than ε₂ in both, and no such range is 0.05 eV wide. Within that stretch it comes nearest at 3.56 eV, where ε is −8.8 + 24i along a, 0.94 + 20i along b and −5.2 + 21i along c."]}, "run_times": {"this_property": ["r²SCAN single point with independent-particle optics (4 atoms, 3,456 k-points, 73 bands, k·p interpolation between the k-points, spin-polarised): 78 s on 16 vCPUs (AMD EPYC)."]}}